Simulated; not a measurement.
{"formula": "Cu5NiS4", "space_group": "Pmmn", "property": "magnetic ground state among collinear orders", "method": {"name": "r²SCAN", "program": "dft", "known_error": "On metals of V to Ni other than oxides and halides in our tests, it told rightly whether a magnet has a net moment or is an antiferromagnet in 82 of 96, made strong magnets' net moments 14% too large on average, and gave moments to 13 of 22 that have no magnetic order. Its competing phases and elements may have used any of our builds. Put on one zero, their energies agreed within 0.13 meV per atom in nine of ten, but about one magnetic run in fifty ended in another state."}, "notes": ["The moments are spins alone, and a site's is that within a sphere whose radius is about 0.4 of its atom's shortest bond.", "A label such as Cu1 counts that element's sites, in the structure's order.", "Plain r²SCAN's moments in the antiferromagnetic metals that we tested were about right where the measured ones are large, but 1 to 2 μB too high where those are about 2 μB or less. Plain r²SCAN also gives moments, small or large, to many metals that have no magnetic order."], "caution": "Some of these results are doubtful; see the notes after them.", "structure": {"origin_choice": 2, "cell": {"a": 7.521, "b": 7.671, "c": 5.398}, "sites": [["Cu", "2a", 0.25, 0.25, 0.231], ["Cu", "8g", -0.0088, 0.0225, 0.7499], ["Ni", "2b", 0.25, 0.75, 0.7247], ["S", "4e", 0.25, 0.4929, 0.5146], ["S", "4f", 0.5125, 0.25, 0.0189]], "relaxed_in": "r²SCAN", "starting_structure": "a calculated one from the Alexandria database"}, "values": {"magnetic_order": "antiferromagnetic", "kind_of_order_is_decided_in_this_method": true, "net_moment_μB_per_formula_unit": 0.0, "site_moments_μB": {"Cu1": [0.03, -0.03], "Ni": [1.06, -1.06], "S1": [0.05, -0.05], "S2": [0.05, -0.05]}, "list_of_orders": [{"order": "the ground state's order (spins opposed in none of the Ni–Ni pairs at 5.38 Å and all at 5.88 Å)", "energy_meV_per_magnetic_atom": -16.8}, {"order": "parallel spins", "energy_meV_per_magnetic_atom": 0}, {"order": "spins opposed in all of the Ni–Ni pairs at 5.38 Å and half at 5.88 Å", "energy_meV_per_magnetic_atom": 2.2}, {"order": "spins opposed in all of the Ni–Ni pairs at 5.38 Å and none at 5.88 Å", "energy_meV_per_magnetic_atom": 4.2}]}, "ground_state": {"method": "r²SCAN", "program": "dft", "energy_above_hull_meV_per_atom": 64}, "notes_on_the_results": {"notes": ["By their coarse meshes of k-points, the list's energies can be several meV off.", "Spins are parallel out to 5.40 Å, and opposed in all of the Ni–Ni pairs at 5.89 Å and in all at 6.14 Å. The spins form alternating (010) layers, 3.8 Å apart.", "This is the lowest state found from seven collinear starts. The list's distances and energies, per Ni, are from rougher runs with fewer k-points, on the structure relaxed from parallel spins. With the two compared states relaxed and with the full k-points, this state lies 14.8 meV per Ni below parallel spins. The list leaves out further states, from +6.0 up."]}}